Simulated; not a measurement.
{"material": "amorphous SiO₂/largely crystalline HfO₂ with an oxide layer of 75% Y and 25% Mg", "family": "dipole layers between amorphous silica and largely crystalline hafnia", "design": {"dopant": "Mg", "codopant": "Y", "share": 75}, "added_cations_1e14_per_cm2": {"Mg": 1.81, "Y": 5.44}, "method": "Learned potentials made this structure. NEP89 quenched the two films, and PET-MAD relaxed them, and then, with every mass set to 25 u, melted the middle of the stack at 5000 K, held it at 3200 K for 4.5 ps, cooled it to 1400 K in 9 ps and then to 100 K, and relaxed it. r²SCAN at 500 eV (PAW, Γ point, dipole correction) then relaxed it for up to 12 steps, towards 0.12 eV/Å. Atoms tagged 0 stayed where the potentials put them, and those tagged 2 moved as one body. The undoped stacks' and crystalline oxides' values were calculated beforehand in the DFT code, with the same PAW files. A threshold shift is the vacuum step of a blank, which is the same stack with a layer of HfO₂, less this stack's.", "check_against_measurements": "This method missed its check: for six elements, differences between mean shifts were 0.32 V off, where 0.25 was allowed and predicting no change gives 0.44. That supports a large change's direction, and not its size. The other quantities are unchecked. Measured with Y alone, in other stacks: −0.14 V for 0.1 nm of its oxide, and −0.22 V for 0.7 nm (Zheng et al., IEEE Transactions on Electron Devices, 2022).", "limits": "There is no silicon channel, gate metal or fixed charge, and the layer was put at the interface by hand. The potentials have no explicit long-range electrostatics. PET-MAD's energies favour large dipoles more than r²SCAN's do, so it probably exaggerates differences between layers. The slab's free faces can set its gap. The melt's height is fixed by an assumed volume for each oxide, which the added thickness mostly repeats.", "note": "This is one small glass. Its step scatters from glass to glass by 0.6 to 1.2 V, depending on the layer, so only the mean of many is a prediction. A state's shares are as the DFT code divides it among the atoms, and another division would give other shares.", "zero_of_the_shifts": "The blank only adds HfO₂ to HfO₂, which should shift nothing, yet its vacuum step lies 0.26 ± 0.05 V from that of the stack with no layer, for an unknown cause. So the zero of these shifts is unsure by about that much, and those from the blank were mostly more negative than the measured ones.", "threshold_shift_of_all_cells_V": {"mean": -0.417, "standard_error": 0.074, "cells": 127, "mean_from_the_stack_with_no_layer": -0.151}, "r2SCAN": {"vacuum_step_hafnia_less_silica_eV": 0.438, "slab_gap_eV": 3.579, "highest_filled_state_shares": {"Si": 0.0, "O": 0.96, "Hf": 0.04, "Mg": 0.0, "Y": 0.0}, "lowest_empty_state_shares": {"Si": 0.1, "O": 0.59, "Hf": 0.02, "Mg": 0.11, "Y": 0.18}, "threshold_shift_V": -1.811, "largest_force_left_eV_per_angstrom": 0.107, "dopants": {"Mg": {"effective_coordination_number": 4.14, "oxygen_bond_angstrom": 2.037, "share_of_its_oxygens_on_Si": 0.67, "share_of_its_oxygens_on_Hf": 0.44}, "Y": {"effective_coordination_number": 5.55, "oxygen_bond_angstrom": 2.279, "share_of_its_oxygens_on_Si": 0.77, "share_of_its_oxygens_on_Hf": 0.31}}, "Si_O_Si_bridges": 38, "oxygens_on_one_Si": 20, "O_O_bonds": 0}, "structure_from_the_learned_potentials": {"cell_angstrom": [10.5, 10.5, 29.0], "elements": "Si Si Si O Si O Si O O O O Si Si Si Si O O Si O Si Si O O Si O Si O O Si O O Si O Si O Si Si O Si Si Si O O O O O O O O Si O O O O Si O O O O O O O O O O O O O O O O O O Hf Hf O O O O O O O O O Hf O O O O O O O O Hf O O O Hf O Hf O O Hf O Hf Hf Hf O O O Hf O O Hf Hf O O Hf O O Hf Hf O O O Hf Hf O O Hf Hf O Hf O O O O Hf Hf O O Hf O O O Mg Y O O O O O Y O O Mg Y O O O Y Y Y", "tags": "1011110001110111010111011010011010000100011100000101010010010000010101112111121121112221222121112212112211222222221122221121211112112121121212211111111111111111111", "positions_angstrom": [[4.491, 6.15, 10.611], [4.583, 10.281, 6.234], [8.002, 6.392, 13.438], [9.442, 10.352, 12.256], [0.043, 9.189, 11.892], [8.383, 3.809, 10.179], [7.96, 3.932, 8.619], [3.571, 0.845, 5.476], [2.392, 4.998, 7.738], [2.648, 3.509, 10.511], [5.759, 6.866, 9.802], [6.46, 3.73, 15.431], [2.43, 1.911, 5.992], [4.143, 9.854, 14.65], [4.273, 3.132, 10.506], [2.847, 0.882, 9.952], [4.439, 0.126, 7.836], [1.623, 3.746, 11.792], [9.932, 1.533, 7.492], [9.168, 4.906, 11.098], [8.258, 0.53, 11.346], [4.955, 4.591, 10.764], [4.771, 2.489, 9.014], [1.536, 8.341, 14.337], [2.648, 9.541, 13.913], [3.667, 1.329, 8.638], [3.161, 6.377, 9.778], [2.744, 3.464, 5.564], [8.448, 7.494, 6.79], [8.517, 4.997, 12.567], [1.324, 10.07, 11.467], [3.612, 7.319, 6.521], [2.476, 7.076, 14.576], [7.721, 10.218, 6.052], [0.664, 5.128, 5.872], [2.115, 6.365, 8.569], [6.062, 6.389, 8.259], [7.887, 1.89, 12.145], [2.249, 4.91, 6.113], [8.604, 1.15, 8.346], [9.87, 1.815, 5.888], [2.48, 4.322, 13.011], [8.884, 6.247, 10.228], [0.496, 8.223, 13.089], [9.361, 3.34, 5.551], [0.924, 1.578, 5.423], [7.606, 2.42, 8.161], [9.434, 7.773, 8.068], [8.337, 8.736, 5.75], [9.888, 7.278, 9.52], [4.711, 6.505, 7.399], [6.972, 10.139, 11.139], [7.852, 10.403, 7.665], [4.615, 2.117, 11.747], [9.651, 4.77, 6.294], [9.295, 4.494, 7.867], [0.708, 6.42, 9.273], [6.132, 10.405, 5.707], [3.072, 6.178, 5.464], [6.367, 6.375, 13.595], [4.128, 8.732, 5.934], [7.008, 7.414, 7.484], [8.808, 6.131, 5.96], [6.715, 4.896, 8.249], [2.352, 7.602, 7.53], [10.098, 8.53, 10.481], [8.712, 0.802, 5.309], [4.366, 6.922, 11.99], [2.51, 1.845, 7.62], [9.142, 0.895, 9.888], [8.237, 7.672, 12.479], [0.24, 4.498, 11.308], [8.654, 1.671, 23.618], [0.806, 6.184, 18.928], [3.057, 0.041, 19.625], [1.784, 7.576, 17.88], [2.024, 1.878, 19.616], [8.623, 3.422, 21.664], [4.45, 3.513, 17.957], [7.445, 5.183, 18.963], [0.969, 8.657, 23.691], [6.491, 4.967, 16.446], [4.533, 1.643, 19.989], [4.762, 4.961, 20.047], [4.778, 5.159, 22.148], [8.657, 8.664, 23.627], [8.621, 10.411, 21.672], [9.481, 6.969, 17.705], [5.898, 3.413, 21.851], [3.408, 1.664, 23.63], [8.626, 6.922, 21.662], [7.063, 2.25, 18.905], [0.653, 6.916, 21.862], [3.275, 3.494, 19.661], [2.06, 4.972, 19.662], [1.673, 2.33, 16.956], [3.409, 8.655, 23.618], [7.367, 6.913, 23.244], [4.046, 0.171, 17.896], [10.034, 5.168, 22.149], [7.993, 3.642, 14.932], [9.869, 1.935, 19.982], [7.362, 3.417, 23.244], [3.374, 6.893, 21.67], [5.312, 8.895, 18.005], [5.363, 1.679, 18.057], [10.034, 8.662, 22.161], [3.368, 10.416, 21.673], [3.369, 3.404, 21.664], [3.407, 5.15, 23.624], [10.034, 1.665, 22.156], [0.967, 1.666, 23.686], [0.964, 5.165, 23.682], [7.365, 10.415, 23.252], [1.767, 3.989, 15.952], [4.684, 6.981, 17.686], [0.646, 3.415, 21.865], [2.118, 10.411, 23.261], [6.218, 8.66, 23.676], [0.647, 10.412, 21.878], [0.47, 1.511, 18.319], [8.531, 3.386, 19.534], [6.213, 5.164, 23.673], [6.93, 8.04, 18.833], [8.654, 5.172, 23.615], [5.529, 5.301, 18.234], [8.082, 1.214, 16.768], [9.639, 0.107, 17.409], [4.434, 9.001, 19.821], [2.117, 6.907, 23.255], [8.4, 7.004, 19.508], [9.758, 5.196, 19.957], [4.777, 1.664, 22.154], [1.318, 10.14, 18.631], [6.215, 1.67, 23.677], [10.131, 8.122, 19.748], [4.331, 8.932, 15.955], [4.785, 8.659, 22.151], [0.156, 8.78, 17.582], [5.893, 10.414, 21.867], [9.267, 2.836, 17.586], [2.118, 3.411, 23.253], [5.899, 6.909, 21.853], [6.235, 2.297, 16.231], [5.47, 3.631, 14.163], [3.137, 7.079, 16.458], [2.861, 0.798, 12.386], [4.035, 0.991, 14.472], [3.417, 5.103, 15.865], [1.063, 2.197, 12.087], [5.336, 9.676, 13.516], [8.252, 1.032, 14.843], [4.191, 5.528, 13.822], [0.145, 3.87, 14.853], [0.729, 5.06, 17.238], [0.867, 1.047, 10.259], [6.028, 1.511, 13.472], [8.841, 6.453, 14.783], [6.598, 0.01, 17.452], [0.742, 8.8, 15.67], [6.258, 8.245, 12.095], [9.394, 2.536, 13.703], [9.147, 5.086, 16.279]]}, "structure_after_r2SCAN": {"cell_angstrom": [10.5, 10.5, 29.0], "elements": "Si Si Si O Si O Si O O O O Si Si Si Si O O Si O Si Si O O Si O Si O O Si O O Si O Si O Si Si O Si Si Si O O O O O O O O Si O O O O Si O O O O O O O O O O O O O O O O O O Hf Hf O O O O O O O O O Hf O O O O O O O O Hf O O O Hf O Hf O O Hf O Hf Hf Hf O O O Hf O O Hf Hf O O Hf O O Hf Hf O O O Hf Hf O O Hf Hf O Hf O O O O Hf Hf O O Hf O O O Mg Y O O O O O Y O O Mg Y O O O Y Y Y", "tags": "1011110001110111010111011010011010000100011100000101010010010000010101112111121121112221222121112212112211222222221122221121211112112121121212211111111111111111111", "positions_angstrom": [[4.493, 6.144, 10.6], [4.583, 10.281, 6.234], [8.052, 6.448, 13.393], [9.458, 10.336, 12.215], [0.052, 9.15, 11.866], [8.417, 3.791, 10.17], [7.96, 3.932, 8.619], [3.571, 0.845, 5.476], [2.392, 4.998, 7.738], [2.669, 3.52, 10.597], [5.762, 6.859, 9.792], [6.588, 3.656, 15.271], [2.43, 1.911, 5.992], [4.185, 9.762, 14.529], [4.288, 3.114, 10.532], [2.85, 0.872, 9.94], [4.439, 0.126, 7.836], [1.617, 3.686, 11.873], [9.932, 1.533, 7.492], [9.188, 4.9, 11.095], [8.253, 0.431, 11.259], [4.962, 4.588, 10.77], [4.771, 2.489, 9.014], [1.578, 8.244, 14.248], [2.708, 9.424, 13.79], [3.667, 1.329, 8.638], [3.169, 6.367, 9.764], [2.744, 3.464, 5.564], [8.448, 7.494, 6.79], [8.477, 5.073, 12.5], [1.33, 10.043, 11.452], [3.612, 7.319, 6.521], [2.487, 6.956, 14.476], [7.721, 10.218, 6.052], [0.664, 5.128, 5.872], [2.115, 6.365, 8.569], [6.062, 6.389, 8.259], [7.81, 1.744, 12.08], [2.249, 4.91, 6.113], [8.604, 1.15, 8.346], [9.87, 1.815, 5.888], [2.47, 4.175, 13.155], [8.897, 6.226, 10.193], [0.531, 8.131, 13.001], [9.361, 3.34, 5.551], [0.924, 1.578, 5.423], [7.606, 2.42, 8.161], [9.434, 7.773, 8.068], [8.337, 8.736, 5.75], [9.892, 7.271, 9.512], [4.711, 6.505, 7.399], [7.078, 9.968, 10.868], [7.852, 10.403, 7.665], [4.644, 2.078, 11.732], [9.651, 4.77, 6.294], [9.295, 4.494, 7.867], [0.711, 6.407, 9.265], [6.132, 10.405, 5.707], [3.072, 6.178, 5.464], [6.416, 6.438, 13.547], [4.128, 8.732, 5.934], [7.008, 7.414, 7.484], [8.808, 6.131, 5.96], [6.715, 4.896, 8.249], [2.352, 7.602, 7.53], [10.111, 8.543, 10.43], [8.712, 0.802, 5.309], [4.371, 6.935, 11.959], [2.51, 1.845, 7.62], [9.183, 0.892, 9.863], [8.286, 7.747, 12.453], [0.257, 4.471, 11.354], [8.806, 1.558, 23.407], [0.918, 6.015, 18.628], [3.205, -0.078, 19.428], [1.897, 7.503, 17.739], [2.194, 1.765, 19.396], [8.775, 3.309, 21.452], [4.628, 3.404, 17.758], [7.533, 5.057, 18.871], [1.121, 8.544, 23.48], [6.728, 4.843, 16.322], [4.706, 1.514, 19.766], [4.871, 4.868, 19.844], [4.93, 5.046, 21.936], [8.809, 8.55, 23.416], [8.773, 10.297, 21.46], [9.62, 6.795, 17.544], [6.05, 3.3, 21.64], [3.56, 1.551, 23.418], [8.778, 6.808, 21.451], [7.244, 2.112, 18.59], [0.805, 6.803, 21.651], [3.447, 3.371, 19.455], [2.159, 4.76, 19.312], [1.81, 2.296, 16.697], [3.561, 8.541, 23.407], [7.519, 6.799, 23.033], [4.166, 0.038, 17.681], [10.186, 5.054, 21.938], [8.072, 3.489, 14.675], [10.03, 1.84, 19.768], [7.514, 3.304, 23.033], [3.526, 6.78, 21.458], [5.456, 8.759, 17.828], [5.475, 1.548, 17.835], [10.186, 8.549, 21.949], [3.52, 10.303, 21.462], [3.521, 3.291, 21.453], [3.559, 5.037, 23.413], [10.186, 1.552, 21.945], [1.119, 1.552, 23.475], [1.116, 5.052, 23.47], [7.517, 10.301, 23.041], [1.919, 3.891, 15.587], [4.804, 6.866, 17.512], [0.798, 3.302, 21.654], [2.27, 10.298, 23.05], [6.37, 8.547, 23.464], [0.799, 10.299, 21.667], [0.647, 1.451, 18.11], [8.675, 3.284, 19.339], [6.365, 5.05, 23.462], [7.081, 7.916, 18.622], [8.806, 5.058, 23.403], [5.663, 5.198, 18.058], [8.213, 1.113, 16.706], [9.771, 0.033, 17.285], [4.585, 8.882, 19.625], [2.269, 6.794, 23.043], [8.53, 6.863, 19.324], [9.907, 5.063, 19.736], [4.929, 1.551, 21.942], [1.462, 10.063, 18.435], [6.367, 1.557, 23.466], [10.229, 8.05, 19.555], [4.446, 8.783, 15.764], [4.937, 8.545, 21.94], [0.251, 8.701, 17.501], [6.045, 10.301, 21.656], [9.44, 2.784, 17.403], [2.27, 3.298, 23.041], [6.051, 6.796, 21.642], [6.312, 2.174, 15.963], [5.54, 3.642, 14.042], [3.215, 6.962, 16.346], [2.935, 0.707, 12.329], [4.042, 0.903, 14.436], [3.587, 5.029, 15.74], [1.074, 2.126, 12.072], [5.344, 9.693, 13.335], [8.351, 0.857, 14.778], [4.317, 5.51, 13.764], [0.187, 3.672, 14.632], [0.915, 5.014, 16.862], [0.863, 1.022, 10.267], [6.072, 1.484, 13.545], [8.908, 6.448, 14.716], [6.713, -0.114, 17.26], [0.808, 8.763, 15.557], [6.296, 8.228, 11.993], [9.483, 2.232, 13.59], [9.302, 4.922, 16.047]]}, "run_times": ["melt and quench of 2 cells with the learned potential PET-MAD, 64 runs (163 atoms): 2,088 to 6,359 s each on 4 vCPUs (AMD EPYC, Intel Xeon).", "r²SCAN relaxation, 127 runs (163 atoms): 118 to 863 s each on 16 vCPUs (AMD EPYC, Intel Xeon).", "HSE06 single point, 4 runs (163 atoms): 732 to 803 s each on 16 vCPUs (AMD EPYC, Intel Xeon)."]}